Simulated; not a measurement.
{"formula": "CsErZnSe3", "space_group": "Cmcm", "property": "relaxed structure and ground state", "method": {"name": "optB88-vdW", "program": "VASP 6.6.1", "in_general": "The crystal is relaxed with density functional theory in VASP, a plane-wave PAW code, using optB88-vdW, a nonlocal van der Waals functional, with spin. DFT starts from a learned potential's guess (PET-MAD or PET-OMat) where that lies near the starting structure, and from the starting structure too where the guess goes far. A few collinear magnetic orders are tried wherever a moment survives, and the relaxation keeps the starting symmetry unless such an order lowers it. All this is at 0 K, for perfectly ordered crystals, without zero-point energy, spin–orbit coupling or a Hubbard U. VASP gives the energies, forces and stresses, and our own optimiser moves the atoms and the cell, with the stress corrected for the finite cutoff.", "caveats": ["Holding 4f in the core can leave false steps in formation energy against La and Lu, which keep it in the valence. We haven't measured them in optB88-vdW. A frozen 4f shell overstates the lanthanides' contraction. In our r²SCAN tests against measured cells, insulators' volumes were typically 2% too large with Pr or Nd and 1 to 2% too small with Dy to Tm, against 0.5% too large with Y, La or Lu.", "Our PAW files hold the 4f electrons of Er in the core, as those of a trivalent ion, so its 4f moments and levels are left out unless a method treats that shell by name."]}, "notes": ["Er is calculated as trivalent, with its 4f electrons held in the core, so their moment and levels are left out.", "Holding 4f in the core can leave false steps in formation energy against La and Lu, which keep it in the valence. We haven't measured them in optB88-vdW. A frozen 4f shell overstates the lanthanides' contraction. In our r²SCAN tests against measured cells, insulators' volumes were typically 2% too large with Pr or Nd and 1 to 2% too small with Dy to Tm, against 0.5% too large with Y, La or Lu."], "values": {"volume_Å3_per_atom": 29.59, "density_g_per_cm3": 5.63, "formation_energy_eV_per_atom": -1.49, "band_gap_eV": 2.11, "least_direct_gap_eV": 2.11, "magnetic_order_without_4f_moments": "none"}, "structure": {"cell": {"a": 4.132, "b": 15.823, "c": 10.863}, "sites": [["Cs", "4c", 0, 0.2584, 0.25], ["Er", "4a", 0, 0, 0], ["Zn", "4c", 0, 0.5413, 0.25], ["Se", "4c", 0, 0.9446, 0.25], ["Se", "8f", 0, 0.3806, 0.555]], "relaxed_in": "optB88-vdW", "starting_structure": "a measured one from the Crystallography Open Database", "before_relaxation": {"space_group": "Cmcm", "cell": {"a": 4.117, "b": 15.816, "c": 10.857}, "sites": [["Cs", "4c", 0, 0.2589, 0.25], ["Er", "4a", 0, 0, 0], ["Zn", "4c", 0, 0.5405, 0.25], ["Se", "4c", 0, 0.9456, 0.25], ["Se", "8f", 0, 0.3819, 0.5566]]}}, "measured": ["Measured at 153 K: a = 4.117 Å, b = 15.816 Å and c = 10.857 Å (Mitchell et al., Inorganic Chemistry, 2002; COD 4317674). The relaxed volume is 0.5% larger. In the measured cell, the relaxed fractional coordinates put every atom within 0.03 Å of its measured place."], "notes_on_the_results": {"notes": ["Relaxed CsErZnSe₃: space group Cmcm, 12 atoms in the primitive cell, 29.59 Å³ per atom, 5.63 g/cm³", "Neighbours: Cs has 8 Se (2 at 3.60, 4 at 3.69 and 2 at 3.84 Å). Er has 6 Se (2 at 2.85 and 4 at 2.86 Å) [ErSe₆ octahedron]. Zn has 4 Se (2 at 2.45 and 2 at 2.57 Å) [ZnSe₄ tetrahedron, angles 107 to 119°]. Se1 has 2 Zn at 2.57 Å (107° apart), 2 Er at 2.85 Å and 2 Cs at 3.60 Å. Se2 has 1 Zn at 2.45 Å, 2 Er at 2.86 Å and 3 Cs (2 at 3.69 and 1 at 3.84 Å). The shortest Er–Zn distance is 3.47 Å.", "Formation energy: −1.490 eV per atom, from bcc Cs (space group Im-3m), hcp Er (space group P6_3/mmc), hcp Zn (space group P6_3/mmc) and trigonal Se (space group P3_121).", "Magnetism: no moments survive from a start with parallel spins. Er's 4f moment is left out, since its 4f electrons are held in the core.", "Band gap (optB88-vdW): 2.11 eV, direct, at Γ."]}, "run_times": {"this_calculation": ["The learned potential PET-OMat, first guess at the structure, which DFT may not use (12 atoms): 10 s on 4 vCPUs (AMD EPYC).", "VASP, optB88-vdW single point, 2 runs (12 atoms): 88 s (81 k-points) and 1.7 min (20 k-points, spin-polarised, light settings) on 16 vCPUs.", "The learned potential PET-OMat, finite-difference Hessian to precondition DFT's relaxation (12 atoms): 16 s on 4 vCPUs (AMD EPYC).", "VASP, optB88-vdW relaxation (12 atoms, 20 k-points, 3 steps): 1.9 min on 16 vCPUs (AMD EPYC).", "VASP, optB88-vdW single point with band energies (12 atoms, 48 k-points, bands at 53 k-points): 2.8 min on 16 vCPUs (AMD EPYC).", "Together these used 2.1 vCPU-hours."]}}